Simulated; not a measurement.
{"series": "A surface atom takes its neighbour's end group and leaves with two (the surface: bare Ge(100), with buckled dimers (p(2×2)); the earlier steps: 1 × X₂; the group that moves: X; the atom: Ge)", "what_changes": "the halogen X", "about": "These values are gathered from the members' own records, and the series may have further members that aren't given here. A pair of members is compared in the methods that have both. The methods disagree on it if two put it in opposite orders, each by more than any stated margin, and it's otherwise too close to tell if one is within that margin. Signs are counted likewise. A percentage is null where the mean size is within the margin. Agreement between methods doesn't show that they're right.", "quantities": [{"quantity": "the largest rise on the whole way from the reactants to the products, any desorption included, in eV", "methods_and_checks": ["Plane-wave PAW DFT on slabs in the DFT code, with no zero-point terms. A learned potential proposed the structures, r²SCAN+rVV10 converged them, and any other method is a single point on those. Against seven measured activation energies of eliminations from silanes, halodisilanes and germanes in the gas, r²SCAN+rVV10 with zero-point terms was off by 0.18 eV on average (8%), and missed our mark on the changes between like reactions (0.28 eV off, or about 100% of their mean size). On those molecules ωB97M-V (7%) and CCSD(T) (5%) met our marks. Taking SiF₂, SiCl₂, GeCl₂ or GeBr₂ out of a whole dimer on a perfect (100) terrace needed about twice the energy that their measured desorption temperatures imply (2.1 eV or 93% more, for an assumed prefactor of 10¹⁴ per second), which missed our mark, so a real face probably loses them by another route. RPBE has no dispersion term, so can put a state that dispersion binds, as it does a large adsorbed molecule, far too high. The methods' agreement is therefore also counted without it."], "members": [{"member": "F", "note": "Its own record lists a doubt. One of its states has partly filled levels, and so no true spin state.", "r²SCAN+rVV10": 3.29, "HSE06-D3(BJ)": 3.44, "rev-vdW-DF2": 2.37, "RPBE": 1.97}, {"member": "Cl", "note": "Its own record lists a doubt.", "r²SCAN+rVV10": 3.84, "HSE06-D3(BJ)": 4.03, "rev-vdW-DF2": 2.98, "RPBE": 2.37}, {"member": "Br", "note": "Its own record lists a doubt.", "r²SCAN+rVV10": 3.99, "HSE06-D3(BJ)": 4.34, "rev-vdW-DF2": 3.08, "RPBE": 2.42}, {"member": "I", "note": "Its own record lists a doubt. One of its states has partly filled levels, and so no true spin state.", "r²SCAN+rVV10": 4.22, "HSE06-D3(BJ)": 4.66, "rev-vdW-DF2": 3.34, "RPBE": 2.57}], "agreement": {"margin": 0.03, "all methods but RPBE": {"on_each_member's_sign": {"agree": 4, "disagree": 0}, "on_each_pair's_order": {"agree": 6, "disagree": 0}}, "all methods": {"on_each_member's_sign": {"agree": 4, "disagree": 0}, "on_each_pair's_order": {"agree": 6, "disagree": 0}}, "HSE06-D3(BJ) against r²SCAN+rVV10": {"on_each_member's_sign": {"agree": 4, "disagree": 0}, "on_each_pair's_order": {"agree": 6, "disagree": 0}, "mean_difference": 0.283, "mean_absolute_difference_as_percent_of_the_mean_size": 7.4, "mean_absolute_difference_in_changes_between_members_as_percent_of_their_mean_size": 35.0}, "rev-vdW-DF2 against r²SCAN+rVV10": {"on_each_member's_sign": {"agree": 4, "disagree": 0}, "on_each_pair's_order": {"agree": 6, "disagree": 0}, "mean_difference": -0.892, "mean_absolute_difference_as_percent_of_the_mean_size": 23.3, "mean_absolute_difference_in_changes_between_members_as_percent_of_their_mean_size": 7.1}, "RPBE against r²SCAN+rVV10": {"on_each_member's_sign": {"agree": 4, "disagree": 0}, "on_each_pair's_order": {"agree": 6, "disagree": 0}, "mean_difference": -1.5, "mean_absolute_difference_as_percent_of_the_mean_size": 39.2, "mean_absolute_difference_in_changes_between_members_as_percent_of_their_mean_size": 37.1}}}, {"quantity": "the reaction energy, in eV", "methods_and_checks": ["Plane-wave PAW DFT on slabs in the DFT code, with no zero-point terms. A learned potential proposed the structures, r²SCAN+rVV10 converged them, and any other method is a single point on those. Against seven measured activation energies of eliminations from silanes, halodisilanes and germanes in the gas, r²SCAN+rVV10 with zero-point terms was off by 0.18 eV on average (8%), and missed our mark on the changes between like reactions (0.28 eV off, or about 100% of their mean size). On those molecules ωB97M-V (7%) and CCSD(T) (5%) met our marks. Taking SiF₂, SiCl₂, GeCl₂ or GeBr₂ out of a whole dimer on a perfect (100) terrace needed about twice the energy that their measured desorption temperatures imply (2.1 eV or 93% more, for an assumed prefactor of 10¹⁴ per second), which missed our mark, so a real face probably loses them by another route. RPBE has no dispersion term, so can put a state that dispersion binds, as it does a large adsorbed molecule, far too high. The methods' agreement is therefore also counted without it."], "members": [{"member": "F", "note": "Its own record lists a doubt. One of its states has partly filled levels, and so no true spin state.", "r²SCAN+rVV10": 3.29, "HSE06-D3(BJ)": 3.44, "rev-vdW-DF2": 2.37, "RPBE": 1.97}, {"member": "Cl", "note": "Its own record lists a doubt.", "r²SCAN+rVV10": 3.84, "HSE06-D3(BJ)": 4.03, "rev-vdW-DF2": 2.98, "RPBE": 2.37}, {"member": "Br", "note": "Its own record lists a doubt.", "r²SCAN+rVV10": 3.99, "HSE06-D3(BJ)": 4.34, "rev-vdW-DF2": 3.08, "RPBE": 2.42}, {"member": "I", "note": "Its own record lists a doubt. One of its states has partly filled levels, and so no true spin state.", "r²SCAN+rVV10": 4.22, "HSE06-D3(BJ)": 4.66, "rev-vdW-DF2": 3.34, "RPBE": 2.57}], "agreement": {"margin": 0.03, "all methods but RPBE": {"on_each_member's_sign": {"agree": 4, "disagree": 0}, "on_each_pair's_order": {"agree": 6, "disagree": 0}}, "all methods": {"on_each_member's_sign": {"agree": 4, "disagree": 0}, "on_each_pair's_order": {"agree": 6, "disagree": 0}}, "HSE06-D3(BJ) against r²SCAN+rVV10": {"on_each_member's_sign": {"agree": 4, "disagree": 0}, "on_each_pair's_order": {"agree": 6, "disagree": 0}, "mean_difference": 0.283, "mean_absolute_difference_as_percent_of_the_mean_size": 7.4, "mean_absolute_difference_in_changes_between_members_as_percent_of_their_mean_size": 35.0}, "rev-vdW-DF2 against r²SCAN+rVV10": {"on_each_member's_sign": {"agree": 4, "disagree": 0}, "on_each_pair's_order": {"agree": 6, "disagree": 0}, "mean_difference": -0.892, "mean_absolute_difference_as_percent_of_the_mean_size": 23.3, "mean_absolute_difference_in_changes_between_members_as_percent_of_their_mean_size": 7.1}, "RPBE against r²SCAN+rVV10": {"on_each_member's_sign": {"agree": 4, "disagree": 0}, "on_each_pair's_order": {"agree": 6, "disagree": 0}, "mean_difference": -1.5, "mean_absolute_difference_as_percent_of_the_mean_size": 39.2, "mean_absolute_difference_in_changes_between_members_as_percent_of_their_mean_size": 37.1}}}]}